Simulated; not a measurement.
{"formula": "PdTiO4", "space_group": "I4_1md", "property": "point defect", "of": {"defect": "interstitial Pd"}, "method": {"name": "HSE06 supercell at one k-point, with the atoms held where r²SCAN left them after a search in PBEsol, and corrected for its size", "program": "VASP 6.6.1, with our DFT code for the band gap and the permittivities, and pydefect 0.10.1 for the correction"}, "notes": ["Charges from +4 to +2 were calculated, in a supercell of 96 atoms whose images lie 11.0 Å apart. There, at one mean-value k-point, away from Γ, VASP relaxed nine defect structures with PBEsol, and then, with r²SCAN, the best at each charge that the defect held. A relaxation stops, often at its first step in the second functional, once it is predicted to gain under 4 meV more in the first or 8 meV in the second, and that gain is counted. One that runs out of steps may have up to 50 meV left. The size correction (after Kumagai and Oba) uses a static permittivity of 30 to 51 by axis.", "VASP then ran HSE06 on four of the defect's structures and on the perfect cell, with the atoms held. Those are the states that were stable in r²SCAN or might become so, with any other spin that lay lowest in PBEsol but that neither of the two could hold, and the hybrid hasn't tested any other charge. The valence-band top is the perfect cell's highest level, moved by r²SCAN's step from its k-point to the true top, and the gap of 2.2 eV is HSE06's by our DFT code.", "No charge more positive than +4 was calculated, though it may reach one, so a level may be missing. Each charge's spin was chosen at a k-point that splits degenerate levels, and in PBEsol unless another came close there, so a higher one may be the true one. Only its likeliest places were calculated, so a lower one may have been missed. Only the nearest neighbours are listed, so longer bonds may be left out."], "caution": "Some of these results are doubtful; see the notes after them.", "values": {"host_band_gap_eV": 2.16, "stable_charges": null, "transition_levels": [{"charges": "+4/+3", "above_valence_band_eV": 1.34, "below_conduction_band_eV": 0.82}, {"charges": "+3/+2", "above_valence_band_eV": null, "below_conduction_band_eV": null}, {"charges": "+2/+1", "above_valence_band_eV": null, "below_conduction_band_eV": null}, {"charges": "+1/0", "above_valence_band_eV": null, "below_conduction_band_eV": null}]}, "structure": {"cell": {"a": 6.477, "c": 6.044}, "sites": [["Pd", "4a", 0, 0, 0], ["Ti", "4a", 0, 0, 0.4919], ["O", "8b", 0, 0.305, 0.5038], ["O", "8b", 0, 0.306, 0.99]], "relaxed_in": "r²SCAN", "starting_structure": "a calculated one from the Alexandria database"}, "ground_state": {"method": "r²SCAN", "program": "our DFT code", "energy_above_hull_meV_per_atom": 27, "magnetic_order": "none"}, "notes_on_the_results": {"notes": ["As the Fermi level rises through the gap, the defect's charge seems to go from +4 to +3, then +2, then +1, then 0. (+4/+3) lies 1.34 eV above the valence-band top and 0.82 eV below the conduction-band bottom. (+3/+2) isn't settled: at a charge of +2, a further electron may well be held like the one before it, but this method can't show by how much. (+2/+1) isn't settled: at a charge of +2, a further electron may well be held like the one before it, but this method can't show by how much. (+1/0) isn't settled: at a charge of +1, a further electron may well be held like the one before it, but this method can't show by how much. It isn't known whether the defect can turn negative.", "Counting from the valence-band top, the study from r²SCAN's energies, in the same gap, has (+4/+3) at 1.44 eV; (+3/+2) not settled; (+2/+1) not settled; (+1/0) not settled. Not all of that study's levels are settled.", "At a charge of +4, it has 6 O at 1.93 to 2.05 Å. At a charge of +3, with one unpaired electron and 50% of the atoms' spin on one Pd, it has 6 O at 1.92 to 2.16 Å.", "Where Pd has a partly filled d or f shell, its levels are less sure, since its structures and spins come from semilocal functionals, and a hybrid too can misplace such a shell. Not every starting structure settled in the search for a distortion that traps an electron at a charge of +4, so a lower state at a charge of +3 may have been missed.", "These further numbers aren't settled. By HSE06's own states, at +4, +3 and +2, (+3/+2) lies 0.04 eV inside the conduction band.", "The remaining notes are on the crystal's structure and ground state.", "In our tests on compounds of Rh, Ir, Pd, Pt or Au with oxygen or a halogen, so narrow a gap in r²SCAN was typically 45 to 65% narrower than HSE06's, which may itself be too wide."], "on_the_method": {"known_error": "This sort of defect wasn't checked systematically, but donors' levels deeper than 0.1 eV were 0.3 eV from measured ones on average, and anion vacancies' 0.5 eV."}}, "run_times": {"this_property": ["Our DFT code, r²SCAN single point (12 atoms, 72 k-points): 9 s on 4 vCPUs (Intel Xeon).", "Our DFT code, HSE06 single point with band energies (12 atoms, 5×5×5 k-mesh, bands at 5 k-points): 54 s on 16 vCPUs (Intel Xeon).", "Our DFT code, r²SCAN single point with band energies (12 atoms, 192 k-points, bands at 4 k-points): 11 s on 4 vCPUs (Intel Xeon).", "Our DFT code, r²SCAN DFPT Γ-point phonons, permittivity and Born charges with their ground state (12 atoms, 192 k-points, further k-points of its own for the field's response): 56 s on 16 vCPUs (Intel Xeon).", "pydefect, finite-size charge corrections, 21 runs: 2 to 3 s each on 4 vCPUs, summing to 47 s.", "Its runs, timed or not, include those on the perfect crystal, and the semilocal search for the defect's structures."]}}